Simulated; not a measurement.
{"formula": "Sr2Ir3In5", "space_group": "Cmc2_1", "property": "Mössbauer parameters", "of": {"nucleus": "193Ir"}, "method": {"name": "r²SCAN", "program": "dft", "known_error": "These runs use's own PAW data, which differ from the ground state's."}, "notes": ["Spin–orbit coupling is left out, which can move the gradients at and beside Ir and In. In our tests it moved some heavy elements' by next to nothing, and Bi's in Bi₂Se₃ by over half."], "values": {"sites": {"Ir1": {"isomer_shift_mm_per_s": 0.65, "quadrupole_splitting_mm_per_s": 1.94, "Vzz_1e21_V_per_m2": 11.5, "asymmetry": 0.74, "Vzz_axis": "towards a neighbouring Sr"}, "Ir2": {"isomer_shift_mm_per_s": 0.05, "quadrupole_splitting_mm_per_s": -1.31, "Vzz_1e21_V_per_m2": -7.96, "asymmetry": 0.64, "Vzz_axis": "along a"}, "Ir3": {"isomer_shift_mm_per_s": 0.34, "quadrupole_splitting_mm_per_s": -1.58, "Vzz_1e21_V_per_m2": -10.0, "asymmetry": 0.39, "Vzz_axis": "at 64° to its shortest bond (to In)"}}, "mean_isomer_shift_mm_per_s": 0.35}, "structure": {"cell": {"a": 4.545, "b": 26.718, "c": 7.447}, "sites": [["Sr", "4a", 0, 0.0253, 0], ["Sr", "4a", 0, 0.3261, 0.0621], ["Ir", "4a", 0, 0.1095, 0.7489], ["Ir", "4a", 0, 0.2716, 0.5722], ["Ir", "4a", 0, 0.4505, 0.7861], ["In", "4a", 0, 0.0966, 0.3796], ["In", "4a", 0, 0.2068, 0.8678], ["In", "4a", 0, 0.2123, 0.271], ["In", "4a", 0, 0.3736, 0.5256], ["In", "4a", 0, 0.4484, 0.1693]], "relaxed_in": "r²SCAN", "starting_structure": "a calculated one from the Alexandria database"}, "ground_state": {"method": "r²SCAN", "program": "dft", "energy_above_hull_meV_per_atom": 60, "magnetic_order": "none"}, "notes_on_the_results": {"notes": ["The parameters are for atoms at rest. Velocities are for the γ ray of 73 keV. The splitting has the sign of eQVzz, for the ground level's tabulated quadrupole moment Q of +751 mb (Stone, IAEA, INDC(NDS)-0833, 2021). A site's number counts its element's sites in the structure's order.", "By Löwdin's projections in the DFT code, Ir1's d orbitals hold 8.29 electrons, and dxy + dx²−y² − (dxz + dyz)/2 − dz² is −0.13, with z along the axis of Vzz; Ir2's d orbitals hold 8.26 electrons, and dxy + dx²−y² − (dxz + dyz)/2 − dz² is 0.00, with z along the axis of Vzz; Ir3's d orbitals hold 8.28 electrons, and dxy + dx²−y² − (dxz + dyz)/2 − dz² is +0.01, with z along the axis of Vzz. These counts move charge from anions to cations, so they compare only between sites with like neighbours, and to about 0.03 electron. A positive imbalance makes Vzz more positive, but uneven p orbitals, which aren't counted, often outweigh it.", "The isomer shift is against Ir metal, from the density at the nucleus by a straight line that is fitted to the measured shifts of 7 sites. So few sites make the known error itself unsure, and five of them are complex ions, which we calculated in salts of our own choice."]}, "run_times": {"this_property": ["r²SCAN single point with electric field gradients (20 atoms, 450 k-points): 11 min on 4 vCPUs (Intel Xeon).", "r²SCAN single point with electric field gradients on a coarser k-mesh as a check (20 atoms, 288 k-points): 6.1 min on 4 vCPUs (Intel Xeon).", "r²SCAN single point (20 atoms, 288 k-points): 2.2 min on 16 vCPUs (Intel Xeon).", "Together these used 1.7 vCPU-hours."]}}